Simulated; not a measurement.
{"formula": "Nd2Ti2O5S2", "space_group": "I4/mmm", "property": "point defect", "of": {"defect": "S vacancy"}, "method": {"name": "HSE06 supercell at one k-point, with the atoms held where r²SCAN left them after a search in PBEsol, and corrected for its size", "program": "VASP 6.6.1, with our DFT code for the band gap and the permittivities, and pydefect 0.10.1 for the correction", "known_error": "Seven anion vacancies' levels were 0.5 eV from measured ones on average."}, "notes": ["Charges from +2 to 0 were calculated, in a supercell of 99 atoms whose images lie 11.5 Å apart. There, at one mean-value k-point, away from Γ, VASP relaxed five defect structures with PBEsol, and then, with r²SCAN, the best at each charge that the defect held. A relaxation stops, often at its first step in the second functional, once it is predicted to gain under 4 meV more in the first or 8 meV in the second, and that gain is counted. One that runs out of steps may have up to 50 meV left. The size correction (after Kumagai and Oba) uses a static permittivity of 24 to 117 by axis.", "The remaining notes are on the crystal's structure and ground state.", "Nd is calculated as trivalent, with its 4f electrons held in the core, so their moment and levels are left out. Its PAW file is pslibrary's, regenerated with an added f projector that was set by agreement with VASP.", "The gap in r²SCAN is typically 20 to 30% too narrow, by our tests."], "caution": "Some of these results are doubtful; see the notes after them.", "values": {"host_band_gap_eV": 2.03, "stable_charges": [2, 1, 0], "further_charges_may_be_stable": true, "transition_levels": [{"charges": "+2/+1", "above_valence_band_eV": null, "below_conduction_band_eV": null}, {"charges": "+1/0", "above_valence_band_eV": null, "below_conduction_band_eV": null}]}, "structure": {"cell": {"a": 3.847, "c": 23.306}, "sites": [["Nd", "4e", 0, 0, 0.3349], ["Ti", "4e", 0, 0, 0.0769], ["O", "2a", 0, 0, 0], ["O", "8g", 0, 0.5, 0.0958], ["S", "4e", 0, 0, 0.2032]], "relaxed_in": "r²SCAN", "starting_structure": "a measured one from the Crystallography Open Database"}, "ground_state": {"method": "r²SCAN", "program": "our DFT code", "energy_above_hull_meV_per_atom": 0, "magnetic_order_without_4f_moments": "none"}, "notes_on_the_results": {"notes": ["VASP then ran HSE06 on two of the defect's structures and on the perfect cell, with the atoms held. Those are the states that were stable in r²SCAN or might become so, and the hybrid hasn't tested any other charge. The valence-band top is the perfect cell's highest level, moved by r²SCAN's step from its k-point to the true top, and the gap of 2.0 eV is HSE06's by our DFT code. The 4f electrons of Nd are held in the core, so any band edge, level or trapping that they would bring is left out.", "A carrier is widely spread in the hybrid. In so small a cell its exchange with itself and the size correction then make its level too deep, so that isn't settled.", "As the Fermi level rises through the gap, the defect's charge goes from +2 to +1, then 0. (+2/+1) isn't settled, and came out 1.90 eV above the valence-band top and 0.13 eV below the conduction-band bottom. (+1/0) isn't settled: at a charge of 0, a further electron may well be held like the one before it, but this method can't show by how much. It isn't known whether the defect can turn negative.", "Counting from the valence-band top, the study from r²SCAN's energies, in the same gap, has (+2/+1) shallow, about 0.01 eV from the conduction-band bottom by a hydrogen-like model; (+1/0) shallow, under 0.01 eV from the conduction-band bottom by a hydrogen-like model.", "At a charge of +2, its 5 nearest Nd (at first 2.86 to 3.07 Å away) move about 0.1 Å outwards, its nearest Ti (at first 2.94 Å away) moves about 0.05 Å outwards, its 4 nearest O (at first 3.16 Å away) move about 0.15 Å inwards, and its 4 nearest S (at first 3.49 Å away) move about 0.15 Å inwards. At a charge of +1, with one unpaired electron and 78% of the atoms' spin on eight Ti, its 5 nearest Nd (at first 2.86 to 3.07 Å away) move about 0.1 Å outwards, its nearest Ti (at first 2.94 Å away) moves about 0.05 Å outwards, its 4 nearest O (at first 3.16 Å away) move about 0.15 Å inwards, and its 4 nearest S (at first 3.49 Å away) move about 0.15 Å inwards.", "At a charge of +1 a carrier has a wide orbital, which in so small a cell gains up to 0.08 eV too much by exchange with itself, so it may be bound that much less."]}, "run_times": {"this_property": ["Our DFT code, r²SCAN single point (11 atoms, 49 k-points): 8 s on 4 vCPUs (Intel Xeon).", "Our DFT code, HSE06 single point with band energies (11 atoms, 147 k-points, bands at 2 k-points): 2.1 min on 16 vCPUs (Intel Xeon).", "Our DFT code, r²SCAN single point with band energies (11 atoms, 144 k-points, bands at 4 k-points): 9 s on 4 vCPUs (Intel Xeon).", "Our DFT code, r²SCAN DFPT Γ-point phonons, permittivity and Born charges with their ground state (11 atoms, 128 k-points, 512-point k-mesh for the field's response in a reduced basis, 1,536-point k-mesh for the sum of the electric susceptibility): 11 min on 16 vCPUs (AMD EPYC).", "pydefect, finite-size charge corrections, 8 runs: 2 to 3 s each on 4 vCPUs, summing to 21 s.", "Its runs, timed or not, include those on the perfect crystal, and the semilocal search for the defect's structures."]}}